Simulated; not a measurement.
{"formula": "YbZn2Sb2", "space_group": "P-3m1", "property": "Seebeck coefficient against doping and temperature", "of": {"carriers": "electrons"}, "method": {"name": "Boltzmann equation at a constant relaxation time, on HSE06's bands with spin–orbit coupling, as our own script fitted them to its levels and r²SCAN's", "program": "The DFT code and BoltzTraP2 26.3.1", "known_error": "In our tests on five undoped semimetals at 300 K, it had the wrong sign in two, and missed the measured coefficients by 8 to 79 μV/K, while it gave another, Fe₂VAl, a false gap of about 1 eV. In later tests with the DFT code on ScAs and WSi₂, whose bands overlap by over 1 eV, it had the right signs, and missed their small coefficients by up to 7 μV/K. Our only test on a doped crystal whose bands overlap by over 0.1 eV in r²SCAN was Cu₃SbSe₄, which is really a semiconductor, and there it missed measured coefficients by up to 370 μV/K."}, "notes": ["BoltzTraP2 interpolated the bands from 681 k-points that symmetry leaves distinct, and misses further points near the edges by about 3 meV.", "Each mass is that of one parabolic band with as many electrons and the same conductivity or Seebeck coefficient. Those are of the electrons alone, and count the undoped crystal's own among them.", "The values without an axis are for grains of all orientations side by side.", "While one sign of carrier conducts, the coefficient depends on how the relaxation time changes with energy, and not on its length. The second set of values has scattering in proportion to the density of states, which in doped crystals missed measurements by more, nearly always falling short, and sometimes had the wrong sign. Among undoped semimetals it had the measured sign in CoSi, NbP, NbAs, TaAs and ScAs, but on r²SCAN's bands not in Fe₂VAl.", "Doping only moves the Fermi level in the static crystal's bands, which is crude at 10²¹ per cm³. Phonon drag and polarons are left out, and whether the crystal can be so doped or so heated isn't calculated.", "The remaining notes are on the crystal's structure and ground state.", "r²SCAN binds trivalent Yb too weakly, by about 0.6 eV for each Yb atom beyond its usual error, and divalent YbCl₂ by 0.4, in our tests against measurement."], "caution": "Some of these results are doubtful; see the notes after them.", "values": {"seebeck_coefficient_microvolt_per_K": null}, "structure": {"cell": {"a": 4.439, "c": 7.192}, "sites": [["Yb", "1a", 0, 0, 0], ["Zn", "2d", "1/3", "2/3", 0.363], ["Sb", "2d", "1/3", "2/3", 0.7459]], "relaxed_in": "r²SCAN+rVV10", "starting_structure": "a calculated one from the Materials Project"}, "ground_state": {"method": "r²SCAN+rVV10", "program": "dft", "energy_above_hull_meV_per_atom": 0, "magnetic_order": "none"}, "notes_on_the_results": {"notes": ["The fit to HSE06's levels misses by more than our check allows. So the figures are only a guide, and aren't counted as this crystal's values.", "The bands are r²SCAN's, corrected by a fit to HSE06's own levels at 77 k-points. Near the edges the fit misses a point that is left out of it by about 30 meV, on average.", "The bands have an overlap of 0.13 eV, against an overlap of 0.27 eV in r²SCAN with spin–orbit coupling. A narrow gap or an overlap can change much with the method, and these results with it. HSE06 was made self-consistent on a thin k-mesh, which can widen a narrow gap by about 0.05 eV. HSE06 places f bands only roughly, so these results would be unreliable if the narrow f bands of Yb lay near a band edge, which this calculation doesn't tell.", "Within 0.3 eV of their bottom, the conduction bands have minima at M (3 valleys) and at a point near k = (0, 0, 0.17) (2 valleys, 0.13 eV higher). Here k is in the reciprocal axes of the conventional cell. Near the valence band's top the fit misses one of HSE06's own levels by 114 meV. Near the conduction band's bottom the fit misses one of HSE06's own levels by 31 meV, so a valley there may be only the fit's, and the electrons' masses and coefficients may be well off. Valleys with a barrier of under 15 meV between them count as one.", "If the real crystal has a gap, even HSE06 may leave it too narrow or closed, since the structure was relaxed without one, which can move the bonds that set it.", "The undoped crystal's own electrons and holes change the coefficient by 10 μV/K or more up to 10²⁰ per cm³ at 300 K, up to 10²⁰ at 600 K and up to 10²⁰ at 900 K, and the second set's often at heavier doping and lower temperature too. Those values hang on the overlap, and on giving electrons and holes the same relaxation time.", "The undoped values hang on the overlap, and the coefficient above all on the assumption that electrons and holes have the same relaxation time. At 300, 600 and 900 K the two sets disagree even in its sign, so the bands alone don't settle it.", "The highest power factor is sought among the dopings of 10¹⁷ to 10²¹ per cm³ that give the coefficient the carriers' own sign, and leave the Fermi level within 0.5 eV of the overlap. At 300, 600 and 900 K its coefficient is under 100 μV/K in size, so the carriers' own conduction of heat would leave a poor thermoelectric.", "The remaining notes are on the crystal's structure and ground state.", "r²SCAN puts ytterbium's filled 4f states too high, which often closes a gap. In that functional the crystal's electrons nearly fill whole bands, so the real one may well be a semiconductor.", "Spin–orbit coupling takes the ground state's density of states at the Fermi level from 0.23 to 1.01 per eV per atom. So large a change may come from a sharp peak, and is then unreliable."]}, "run_times": {"this_property": ["r²SCAN single point, 2 runs (5 atoms): 7 s (100 k-points) and 13 s (847 k-points) on 4 vCPUs (Intel Xeon).", "r²SCAN single point with band energies, 3 runs (5 atoms, 450 k-points): from 10 s (bands at 26 k-points) to 23 s (bands at 237 k-points) on 4 vCPUs (Intel Xeon), summing to 44 s.", "r²SCAN single point with band energies (5 atoms, 450 k-points, bands at 738 k-points): 14 s on 16 vCPUs (Intel Xeon).", "r²SCAN+SOC single point with band energies, 12 runs (5 atoms, 450 k-points): from 9 s (bands at 12 k-points) to 28 s (bands at 132 k-points) on 16 vCPUs, summing to 3.5 min.", "Gaussian-process model of a hybrid's correction to the bands, 5 runs: 1 to 4 s each on 4 vCPUs (AMD EPYC), summing to 11 s.", "HSE06+SOC single point with band energies, 4 runs (5 atoms, 48 k-points, light settings): from 7.0 min (bands at 20 k-points) to 8.6 min (bands at 16 k-points) on 16 vCPUs (Intel Xeon), summing to 32 min.", "BoltzTraP2, band interpolation and Boltzmann transport (5 atoms, 8 bands, 681 irreducible k-points): 32 s on 4 vCPUs (AMD EPYC).", "BoltzTraP2, band interpolation and search for valleys (5 atoms, 8 bands, 681 irreducible k-points): 27 s on 4 vCPUs (AMD EPYC).", "Together these used 9.6 vCPU-hours."]}}